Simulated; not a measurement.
{"formula": "Sr2BiAuO6", "space_group": "C2/m", "property": "band gap under pressure", "method": {"name": "r²SCAN, from cells of slightly less and more volume with the shape and atoms relaxed, at 0 K", "program": "dft", "known_error": "In our tests of r²SCAN on nine mostly stiff crystals without moments, the gap's dE/d ln V was on average 1.0 eV from the measured one and its dE/dP 7 meV per GPa, though a soft crystal's error per GPa can be many times that."}, "notes": ["The slopes leave out spin–orbit coupling, which can change them.", "The remaining notes are on the crystal's structure and ground state.", "In our tests on compounds of Rh, Ir, Pd, Pt or Au with oxygen or a halogen, the gap in r²SCAN was typically 30 to 50% narrower than HSE06's, which may itself be too wide."], "structure": {"cell": {"a": 11.363, "b": 5.587, "c": 5.153, "beta": 112.33}, "sites": [["Sr", "4i", 0.2609, 0, 0.7898], ["Bi", "2a", 0, 0, 0], ["Au", "2d", 0, 0.5, 0.5], ["O", "4i", 0.1846, 0, 0.2775], ["O", "8j", 0.0786, 0.2607, 0.8018]], "relaxed_in": "r²SCAN", "starting_structure": "a calculated one from the Alexandria database"}, "values": {"gap_slope_with_pressure_meV_per_GPa": 46.6, "gap_slope_with_log_volume_eV": -4.55, "least_direct_gap_slope_with_log_volume_eV": -3.51, "hydrostatic_bulk_modulus_GPa": 97.7}, "ground_state": {"method": "r²SCAN", "program": "dft", "energy_above_hull_meV_per_atom": 38, "band_gap_eV": 1.88, "band_gap_with_spin_orbit_eV": 1.86, "magnetic_order": "none"}, "notes_on_the_results": {"notes": ["With 2% less and more volume (steps of 0.02 in ln V), and the shape and atoms relaxed, the pressure changes by +2.04 and −1.87 GPa, which is a bulk modulus of 97.7 GPa. Each 1% of volume changes a by 0.53%, b by 0.23% and c by 0.42%, and the angles too.", "The r²SCAN gap changes by +92 meV when squeezed and by −90 meV when stretched, so dE/d ln V is −4.55 eV and dE/dP is 46.6 meV per GPa.", "The least direct gap changes by +71 meV when squeezed and by −70 meV when stretched, so its dE/d ln V is −3.51 eV and its dE/dP is 36.0 meV per GPa."]}, "run_times": {"this_property": ["r²SCAN relaxation in a fixed cell, 9 runs (10 atoms, 245 k-points): from 8 s (3 steps) to 16 s (4 steps) on 16 vCPUs (AMD EPYC), summing to 1.7 min.", "r²SCAN single point with band energies, 3 runs (10 atoms, 60 k-points, bands at 78 k-points): 14 to 16 s each on 4 vCPUs (AMD EPYC), summing to 45 s.", "Together these used 31 vCPU-minutes."]}}